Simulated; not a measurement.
{"formula": "Ca2InGaO5", "space_group": "Cmc2_1", "property": "infrared spectrum", "method": {"name": "r²SCAN, from the harmonic vibrations at Γ and the Born charges", "program": "dft", "known_error": "In our tests of r²SCAN on 200 measured infrared and Raman lines of 41 crystals, half of the frequencies were within 1.6% and nine in ten within 7%, soft ones worst, but no intensity was compared with a measurement."}, "notes": ["By symmetry, the optical modes are 9A2, seen in Raman spectra alone; and 17A1 + 8B1 + 17B2, seen in both Raman and infrared spectra.", "Only a few kinds of bond are examined in naming a mode's motion, so it may also stretch others.", "The lines are at their harmonic, transverse frequencies. Stability away from Γ wasn't calculated. Intensities are areas, averaged over directions and for a mole of the formula as it's written. A relative one has the largest as 100, and is null where symmetry forbids the line. Brackets give the direction of the field that is absorbed. Only the main shares of the kinetic energy are given.", "The remaining notes are on the crystal's structure and ground state.", "The gap in r²SCAN is typically 20 to 30% too narrow, by our tests."], "structure": {"cell": {"a": 3.217, "b": 13.445, "c": 10.706}, "sites": [["Ca", "4a", 0, 0.1251, 0], ["Ca", "4a", 0, 0.1277, 0.4817], ["In", "4a", 0, 0.2356, 0.7271], ["Ga", "4a", 0, 0.4961, 0.2514], ["O", "4a", 0, 0.067, 0.7052], ["O", "4a", 0, 0.2738, 0.3634], ["O", "4a", 0, 0.284, 0.0894], ["O", "4a", 0, 0.3869, 0.664], ["O", "4a", 0, 0.4917, 0.9232]], "relaxed_in": "r²SCAN", "starting_structure": "a calculated one from the Alexandria database"}, "values": {"infrared_active_lines": 42, "strongest_line_cm-1": 358, "its_intensity_km_per_mol": 857, "total_intensity_km_per_mol": 5753, "highest_polar_longitudinal_frequency_cm-1": 733, "lines": [{"frequency_cm-1": 68, "symmetry": "A1 (∥ c)", "relative_intensity": 0, "raman_active": true, "kinetic_energy": "In 59%, O 20%, Ca 16%"}, {"frequency_cm-1": 80, "symmetry": "A2", "relative_intensity": null, "raman_active": true, "kinetic_energy": "In 59%, O 16%"}, {"frequency_cm-1": 113, "symmetry": "B1 (∥ a)", "relative_intensity": 0, "raman_active": true, "kinetic_energy": "In 53%, Ga 18%, Ca 17%"}, {"frequency_cm-1": 115, "symmetry": "A1 (∥ c)", "relative_intensity": 0, "raman_active": true, "kinetic_energy": "Ca 58%, Ga 23%, O 16%"}, {"frequency_cm-1": 116, "symmetry": "A2", "relative_intensity": null, "raman_active": true, "kinetic_energy": "Ca 64%, O 18%"}, {"frequency_cm-1": 127, "symmetry": "A2", "relative_intensity": null, "raman_active": true, "kinetic_energy": "Ga 54%, In 22%, O 16%"}, {"frequency_cm-1": 136, "symmetry": "B2 (∥ b)", "relative_intensity": 0, "raman_active": true, "kinetic_energy": "In 52%, Ga 19%, Ca 17%"}, {"frequency_cm-1": 139, "symmetry": "B1 (∥ a)", "relative_intensity": 1, "raman_active": true, "kinetic_energy": "Ca 74%"}, {"frequency_cm-1": 141, "symmetry": "B2 (∥ b)", "relative_intensity": 0, "raman_active": true, "kinetic_energy": "Ga 45%, O 27%, In 17%"}, {"frequency_cm-1": 148, "symmetry": "A1 (∥ c)", "relative_intensity": 0, "raman_active": true, "kinetic_energy": "Ca 46%, O 26%, Ga 26%"}, {"frequency_cm-1": 154, "symmetry": "B2 (∥ b)", "relative_intensity": 0, "raman_active": true, "kinetic_energy": "Ca 49%, In 33%"}, {"frequency_cm-1": 154, "symmetry": "A2", "relative_intensity": null, "raman_active": true, "kinetic_energy": "Ca 82%"}, {"frequency_cm-1": 158, "symmetry": "A1 (∥ c)", "relative_intensity": 9, "raman_active": true, "kinetic_energy": "Ga 40%, O 31%, In 23%"}, {"frequency_cm-1": 164, "symmetry": "B1 (∥ a)", "relative_intensity": 0, "raman_active": true, "kinetic_energy": "Ca 56%, Ga 32%"}, {"frequency_cm-1": 195, "symmetry": "B2 (∥ b)", "relative_intensity": 0, "raman_active": true, "kinetic_energy": "Ga 32%, O 31%, Ca 29%"}, {"frequency_cm-1": 216, "symmetry": "B2 (∥ b)", "relative_intensity": 2, "raman_active": true, "kinetic_energy": "Ca 85%"}, {"frequency_cm-1": 230, "symmetry": "A1 (∥ c)", "relative_intensity": 35, "raman_active": true, "kinetic_energy": "Ca 51%, O 29%"}, {"frequency_cm-1": 241, "symmetry": "B2 (∥ b)", "relative_intensity": 23, "raman_active": true, "kinetic_energy": "Ca 41%, In 25%, O 19%"}, {"frequency_cm-1": 256, "symmetry": "A1 (∥ c)", "relative_intensity": 0, "raman_active": true, "kinetic_energy": "O 58%, Ca 38%"}, {"frequency_cm-1": 256, "symmetry": "B1 (∥ a)", "relative_intensity": 31, "raman_active": true, "kinetic_energy": "O 86%"}, {"frequency_cm-1": 261, "symmetry": "A2", "relative_intensity": null, "raman_active": true, "kinetic_energy": "O 84%"}, {"frequency_cm-1": 268, "symmetry": "A1 (∥ c)", "relative_intensity": 3, "raman_active": true, "kinetic_energy": "O 41%, Ca 37%, In 17%"}, {"frequency_cm-1": 272, "symmetry": "B2 (∥ b)", "relative_intensity": 33, "raman_active": true, "kinetic_energy": "O 52%, Ca 43%"}, {"frequency_cm-1": 288, "symmetry": "A1 (∥ c)", "relative_intensity": 5, "raman_active": true, "kinetic_energy": "O 30%, Ca 30%, In 26%"}, {"frequency_cm-1": 296, "symmetry": "B2 (∥ b)", "relative_intensity": 5, "raman_active": true, "kinetic_energy": "O 78%"}, {"frequency_cm-1": 297, "symmetry": "A2", "relative_intensity": null, "raman_active": true, "kinetic_energy": "O 89%"}, {"frequency_cm-1": 302, "symmetry": "B1 (∥ a)", "relative_intensity": 60, "raman_active": true, "kinetic_energy": "O 83%"}, {"frequency_cm-1": 319, "symmetry": "A2", "relative_intensity": null, "raman_active": true, "kinetic_energy": "O 88%"}, {"frequency_cm-1": 323, "symmetry": "A1 (∥ c)", "relative_intensity": 17, "raman_active": true, "kinetic_energy": "O 49%, Ca 48%"}, {"frequency_cm-1": 334, "symmetry": "B2 (∥ b)", "relative_intensity": 7, "raman_active": true, "kinetic_energy": "Ca 53%, O 38%"}, {"frequency_cm-1": 337, "symmetry": "B1 (∥ a)", "relative_intensity": 35, "raman_active": true, "kinetic_energy": "O 93%"}, {"frequency_cm-1": 354, "symmetry": "A1 (∥ c)", "relative_intensity": 32, "raman_active": true, "kinetic_energy": "O 68%, Ca 21%"}, {"frequency_cm-1": 358, "symmetry": "B2 (∥ b)", "relative_intensity": 100, "raman_active": true, "kinetic_energy": "O 78%"}, {"frequency_cm-1": 372, "symmetry": "B2 (∥ b)", "relative_intensity": 2, "raman_active": true, "kinetic_energy": "O 98%"}, {"frequency_cm-1": 387, "symmetry": "A1 (∥ c)", "relative_intensity": 8, "raman_active": true, "kinetic_energy": "O 72%, Ca 17%"}, {"frequency_cm-1": 393, "symmetry": "A1 (∥ c)", "relative_intensity": 66, "raman_active": true, "kinetic_energy": "O 72%, Ga 17%"}, {"frequency_cm-1": 409, "symmetry": "B1 (∥ a)", "relative_intensity": 74, "raman_active": true, "kinetic_energy": "O 92%"}, {"frequency_cm-1": 419, "symmetry": "A2", "relative_intensity": null, "raman_active": true, "kinetic_energy": "O 92%"}, {"frequency_cm-1": 441, "symmetry": "A1 (∥ c)", "relative_intensity": 0, "raman_active": true, "kinetic_energy": "O 93%"}, {"frequency_cm-1": 447, "symmetry": "B2 (∥ b)", "relative_intensity": 8, "raman_active": true, "kinetic_energy": "O 84%"}, {"frequency_cm-1": 488, "symmetry": "B2 (∥ b)", "relative_intensity": 0, "raman_active": true, "kinetic_energy": "O 89%"}, {"frequency_cm-1": 505, "symmetry": "A1 (∥ c)", "relative_intensity": 11, "raman_active": true, "kinetic_energy": "O 94%"}, {"frequency_cm-1": 550, "symmetry": "B2 (∥ b)", "relative_intensity": 9, "raman_active": true, "kinetic_energy": "O 87%"}, {"frequency_cm-1": 552, "symmetry": "A1 (∥ c)", "relative_intensity": 0, "raman_active": true, "kinetic_energy": "O 90%"}, {"frequency_cm-1": 553, "symmetry": "B2 (∥ b)", "relative_intensity": 8, "raman_active": true, "kinetic_energy": "O 88%"}, {"frequency_cm-1": 589, "symmetry": "B1 (∥ a)", "relative_intensity": 35, "raman_active": true, "kinetic_energy": "O 88%", "motion": "stretches Ga–O"}, {"frequency_cm-1": 589, "symmetry": "A2", "relative_intensity": null, "raman_active": true, "kinetic_energy": "O 88%", "motion": "stretches Ga–O"}, {"frequency_cm-1": 612, "symmetry": "A1 (∥ c)", "relative_intensity": 22, "raman_active": true, "kinetic_energy": "O 92%", "motion": "stretches Ga–O"}, {"frequency_cm-1": 658, "symmetry": "B2 (∥ b)", "relative_intensity": 0, "raman_active": true, "kinetic_energy": "O 83%", "motion": "stretches Ga–O"}, {"frequency_cm-1": 699, "symmetry": "A1 (∥ c)", "relative_intensity": 3, "raman_active": true, "kinetic_energy": "O 93%", "motion": "stretches Ga–O"}, {"frequency_cm-1": 699, "symmetry": "B2 (∥ b)", "relative_intensity": 24, "raman_active": true, "kinetic_energy": "O 94%", "motion": "stretches Ga–O"}]}, "ground_state": {"method": "r²SCAN", "program": "dft", "energy_above_hull_meV_per_atom": 13, "magnetic_order": "none"}, "notes_on_the_results": {"notes": ["The Born charges, as means over directions and each element's atoms, are 2.42 for Ca, 3.17 for In, 2.75 for Ga and −2.15 for O. A line's dipole needn't follow from the mean Born charges, since their principal values run from −2.65 to −1.60 for O."]}, "run_times": {"this_property": ["r²SCAN DFPT Γ-point phonons, permittivity and Born charges with their ground state (18 atoms, 81 k-points, further k-points of its own for the field's response): 54 s on 16 vCPUs (AMD EPYC)."]}}